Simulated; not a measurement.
{"material": "amorphous Hf₀.₆Ga₀.₄O₁.₈ on Si", "family": "amorphous insulators on silicon, germanium and other cubic channels", "design": {"channel": "Si", "host": "Hf", "guest": "Ga", "share": 0.4, "nitrogen": 0}, "what": "one periodic stack of amorphous Hf₀.₆Ga₀.₄O₁.₈ and Si(001), with two interfaces", "formula": "Ga16Hf24O88Si88", "method": "A stack is periodic, with two abrupt interfaces on Si(001), and has no native oxide, interlayer, hydrogen or fixed charge. The insulator has just enough extra anions to take the electrons of the faces' cut bonds. The insulator was melted and quenched between the faces by the learned potential PET-MAD, with every mass set to 25 u, under restraints that keep the channel whole, its back bonds free of anions, the anions apart and the film unpolarised. Then r²SCAN relaxed it for up to about eight steps at one k-point, with the channel's inner planes held, and lined up the two sides by the potentials at their atoms. The insulator's edges are medians over 6 cells of the glass alone, which PET-MAD quenched and r²SCAN relaxed. They are from PBE0 with 1/ε∞ of exact exchange, in one snapshot of PET-MAD's zero-point and 300 K vibrations. The channel's edges are HSE06's at r²SCAN's lattice, with the valence edge raised as spin–orbit coupling raises r²SCAN's. The code is our DFT code, but for the channel's lattice and spin–orbit shift and the glass's ε∞, which are VASP's.", "check_against_measurements": {"summary": "This method failed its check, against internal photoemission from one group on 12 channels and photoemission from seven groups on silicon. Between channels, a change in the insulator's conduction edge over the channel's valence edge was 0.68 eV off (root mean square), where 0.5 was allowed and predicting no change gives 0.70. A change of insulator was 0.69 eV off for electrons, against 0.64, and 0.87 for holes, against 0.92. Without silica, both were about twice as far off as predicting no change. Against internal photoemission, the conduction edges of insulators other than silica lay 0.5 eV too low on silicon, on average, and 0.5 eV too high on germanium. Barriers for holes were 0.7 eV too high on average, and Al₂O₃'s and HfO₂'s on silicon 0.9 to 2.3 eV too high. Nine of the alloy channels weren't compared, SiGe among them. The channel's gap, which the barrier for electrons subtracts, is unchecked, as are the density, the permittivity and the bonds.", "properties": {}}, "caveats": ["The potential feels no long-range field, and it sets where the ions near the interface end up, and so the interface's dipole. Melting eight pairs again in r²SCAN moved their mean barriers by up to 0.7 eV, and the standard errors leave that out.", "A stack has a gap if r²SCAN gives it over 0.3 eV at its one k-point. The others are averaged in, and the mean is unsound if they are the majority.", "By our own rule, a cell is partly crystallised if its cations' strongest Bragg peak is over half a perfect crystal's. Glassy ones have 0.15 to 0.4 of it, and some lie between.", "The hybrid's gaps of these glasses can miss those of real films by about 2 eV either way. Silica's is 9.9 eV against a measured 8.9 (Afanas'ev and Stesmans, 2000)."], "against_photoemission": "This very pair wasn't compared. In the check's HfO₂ on Si, the insulator's conduction edge over the channel's valence edge is 0.65 eV below the median of 3 series of measurements (whose values span 0.1 eV), and the barrier for holes is 1.12 eV above the median of 6 series of measurements (whose values span 0.6 eV). In the check's Hf₀.₇Si₀.₃O₂ on Si, the insulator's conduction edge over the channel's valence edge is 0.37 eV below the median of 2 series of measurements (whose values span 0.5 eV), and the barrier for holes is 1.20 eV above the median of 2 series of measurements (whose values span 0.6 eV). In the check's Hf₀.₉Si₀.₁O₂ on Si, the insulator's conduction edge over the channel's valence edge is 0.25 eV below one group's measured value, and the barrier for holes is 0.63 eV above one group's measured value. This design may miss by another amount.", "this_stack": {"electron_barrier_ev": 0.479, "hole_barrier_ev": 4.179, "r2scan_gap_at_one_k_point_ev": 0.845}, "mean_of_all_stacks": {"electron_barrier_ev": 0.793, "hole_barrier_ev": 3.866, "percent_with_a_gap": 90.0}, "partly_crystallised": false, "strongest_bragg_peak_of_the_cations": 0.262, "mean_atom_of_the_channel_faces": {"bonds_to_insulator_anions": 2.0, "bonds_to_insulator_cations": 0.0, "bonds_along_the_face": 0.0, "share_with_under_four_bonds": 0.0}, "largest_force_left_ev_angstrom": 0.058, "quench_ps": 13.8, "structure_from_learned_potential": {"lattice_angstrom": [[10.88, 0.0, 0.0], [0.0, 10.88, 0.0], [0.0, 0.0, 30.867]], "sites_fractional": [["Si", 0.9773, 0.9742, 0.4452], ["Si", 0.2754, 0.2691, 0.4467], ["Si", 0.0118, 0.5217, 0.4379], ["Si", 0.2219, 0.7211, 0.439], ["Si", 0.5157, 0.0091, 0.445], ["Si", 0.7169, 0.2178, 0.4389], ["Si", 0.4877, 0.4681, 0.4404], ["Si", 0.7648, 0.7707, 0.4501], ["Si", 0.1251, 0.3691, 0.4003], ["Si", 0.3723, 0.1202, 0.4005], ["Si", 0.1176, 0.8707, 0.3976], ["Si", 0.376, 0.6175, 0.3988], ["Si", 0.6178, 0.3615, 0.3929], ["Si", 0.8724, 0.1164, 0.3992], ["Si", 0.6241, 0.8699, 0.4006], ["Si", 0.8656, 0.6291, 0.3976], ["Si", 0.998, 0.2463, 0.3551], ["Si", 0.2465, 0.9979, 0.3547], ["Si", 0.9942, 0.7491, 0.3523], ["Si", 0.248, 0.4958, 0.3537], ["Si", 0.4911, 0.2402, 0.3512], ["Si", 0.7474, 0.995, 0.3538], ["Si", 0.4992, 0.7468, 0.3548], ["Si", 0.7459, 0.4972, 0.3532], ["Si", 0.125, 0.125, 0.3084], ["Si", 0.375, 0.375, 0.3084], ["Si", 0.125, 0.625, 0.3084], ["Si", 0.375, 0.875, 0.3084], ["Si", 0.625, 0.125, 0.3084], ["Si", 0.875, 0.375, 0.3084], ["Si", 0.625, 0.625, 0.3084], ["Si", 0.875, 0.875, 0.3084], ["Si", 0.0, 0.0, 0.2643], ["Si", 0.25, 0.25, 0.2643], ["Si", 0.0, 0.5, 0.2643], ["Si", 0.25, 0.75, 0.2643], ["Si", 0.5, 0.0, 0.2643], ["Si", 0.75, 0.25, 0.2643], ["Si", 0.5, 0.5, 0.2643], ["Si", 0.75, 0.75, 0.2643], ["Si", 0.125, 0.375, 0.2203], ["Si", 0.375, 0.125, 0.2203], ["Si", 0.125, 0.875, 0.2203], ["Si", 0.375, 0.625, 0.2203], ["Si", 0.625, 0.375, 0.2203], ["Si", 0.875, 0.125, 0.2203], ["Si", 0.625, 0.875, 0.2203], ["Si", 0.875, 0.625, 0.2203], ["Si", 0.0, 0.25, 0.1762], ["Si", 0.25, 0.0, 0.1762], ["Si", 0.0, 0.75, 0.1762], ["Si", 0.25, 0.5, 0.1762], ["Si", 0.5, 0.25, 0.1762], ["Si", 0.75, 0.0, 0.1762], ["Si", 0.5, 0.75, 0.1762], ["Si", 0.75, 0.5, 0.1762], ["Si", 0.125, 0.125, 0.1322], ["Si", 0.375, 0.375, 0.1322], ["Si", 0.125, 0.625, 0.1322], ["Si", 0.375, 0.875, 0.1322], ["Si", 0.625, 0.125, 0.1322], ["Si", 0.875, 0.375, 0.1322], ["Si", 0.625, 0.625, 0.1322], ["Si", 0.875, 0.875, 0.1322], ["Si", 0.0007, 0.0011, 0.0861], ["Si", 0.2475, 0.2503, 0.0885], ["Si", 0.0049, 0.499, 0.0877], ["Si", 0.2516, 0.7453, 0.086], ["Si", 0.5019, 0.0018, 0.0888], ["Si", 0.754, 0.243, 0.087], ["Si", 0.4989, 0.5058, 0.0882], ["Si", 0.7488, 0.748, 0.0888], ["Si", 0.1314, 0.376, 0.0419], ["Si", 0.3726, 0.1246, 0.0461], ["Si", 0.1254, 0.8722, 0.0428], ["Si", 0.3805, 0.6243, 0.0387], ["Si", 0.6276, 0.3784, 0.0484], ["Si", 0.8788, 0.1221, 0.0377], ["Si", 0.6268, 0.8758, 0.0454], ["Si", 0.8756, 0.6235, 0.0459], ["Si", 0.9923, 0.2716, 0.9958], ["Si", 0.2742, 0.9776, 0.0015], ["Si", 0.9761, 0.7653, 0.0014], ["Si", 0.2745, 0.4778, 0.9949], ["Si", 0.4825, 0.2735, 0.0076], ["Si", 0.7659, 0.9691, 0.9969], ["Si", 0.4898, 0.7769, 0.9981], ["Si", 0.7772, 0.4721, 0.0041], ["O", 0.5426, 0.588, 0.8298], ["Hf", 0.1798, 0.6578, 0.7483], ["O", 0.2688, 0.6513, 0.8607], ["O", 0.9135, 0.1182, 0.8102], ["O", 0.7775, 0.5621, 0.7671], ["O", 0.4481, 0.8451, 0.879], ["O", 0.1591, 0.8227, 0.8999], ["Ga", 0.1298, 0.3448, 0.7352], ["Hf", 0.6582, 0.1816, 0.9175], ["O", 0.2441, 0.2587, 0.7735], ["Hf", 0.6983, 0.5052, 0.708], ["O", 0.5014, 0.8642, 0.7729], ["Hf", 0.6141, 0.964, 0.7224], ["O", 0.0302, 0.6137, 0.6269], ["Hf", 0.9003, 0.4876, 0.8177], ["O", 0.7756, 0.3232, 0.8065], ["Hf", 0.6093, 0.3811, 0.8222], ["O", 0.3403, 0.2361, 0.9046], ["Ga", 0.4442, 0.3483, 0.6468], ["Ga", 0.3382, 0.8898, 0.755], ["Hf", 0.282, 0.8441, 0.8557], ["O", 0.6487, 0.0746, 0.6697], ["O", 0.0909, 0.3595, 0.6281], ["Ga", 0.8659, 0.6272, 0.6335], ["O", 0.7328, 0.8378, 0.746], ["Hf", 0.9684, 0.2021, 0.8643], ["O", 0.2614, 0.7759, 0.4844], ["O", 0.8237, 0.7392, 0.8112], ["O", 0.8803, 0.3707, 0.9889], ["O", 0.0236, 0.6061, 0.7794], ["O", 0.9604, 0.8962, 0.7664], ["O", 0.9805, 0.6179, 0.8705], ["Ga", 0.6701, 0.4486, 0.601], ["O", 0.7746, 0.4811, 0.6459], ["O", 0.5839, 0.0583, 0.8789], ["O", 0.977, 0.3512, 0.7603], ["Ga", 0.4082, 0.5942, 0.5886], ["O", 0.7692, 0.4558, 0.5555], ["Hf", 0.1293, 0.6447, 0.9095], ["O", 0.8236, 0.6542, 0.6924], ["O", 0.3799, 0.3742, 0.4584], ["O", 0.4395, 0.7346, 0.553], ["O", 0.6958, 0.9975, 0.9499], ["O", 0.2305, 0.006, 0.7324], ["O", 0.3433, 0.0247, 0.8269], ["O", 0.8936, 0.9199, 0.8664], ["O", 0.2498, 0.9624, 0.5465], ["O", 0.8724, 0.8665, 0.9858], ["Hf", 0.8265, 0.9464, 0.8071], ["Hf", 0.31, 0.2178, 0.8336], ["Ga", 0.8799, 0.7533, 0.8692], ["O", 0.5325, 0.4794, 0.6762], ["O", 0.5803, 0.5085, 0.4792], ["O", 0.5662, 0.6338, 0.7356], ["Hf", 0.6404, 0.5659, 0.9061], ["O", 0.1204, 0.6166, 0.4517], ["Ga", 0.1975, 0.1709, 0.9271], ["O", 0.7598, 0.2918, 0.4817], ["O", 0.7468, 0.501, 0.8562], ["O", 0.3357, 0.9359, 0.6298], ["O", 0.9303, 0.0987, 0.7153], ["O", 0.002, 0.3708, 0.8509], ["O", 0.1551, 0.5013, 0.7079], ["O", 0.8731, 0.8717, 0.4598], ["O", 0.5632, 0.7563, 0.9528], ["Ga", 0.3723, 0.558, 0.8289], ["O", 0.6947, 0.0682, 0.7741], ["O", 0.7174, 0.5194, 0.9596], ["Hf", 0.8472, 0.2194, 0.7554], ["O", 0.4635, 0.0691, 0.7424], ["O", 0.5183, 0.8748, 0.6735], ["O", 0.4989, 0.2147, 0.8201], ["O", 0.4062, 0.169, 0.6523], ["Ga", 0.7235, 0.2295, 0.6563], ["O", 0.148, 0.1514, 0.8685], ["Hf", 0.1679, 0.5132, 0.6413], ["O", 0.2238, 0.0352, 0.9572], ["Hf", 0.0378, 0.1909, 0.6369], ["O", 0.5653, 0.408, 0.7618], ["O", 0.716, 0.7234, 0.4985], ["O", 0.1171, 0.1274, 0.5805], ["Hf", 0.3262, 0.1721, 0.7136], ["O", 0.3571, 0.354, 0.7035], ["O", 0.0568, 0.2416, 0.9487], ["Ga", 0.1542, 0.0928, 0.521], ["O", 0.8645, 0.2017, 0.6291], ["O", 0.4649, 0.5411, 0.9174], ["O", 0.0318, 0.0307, 0.4893], ["O", 0.3079, 0.6624, 0.6315], ["O", 0.2322, 0.2129, 0.4927], ["O", 0.7807, 0.7259, 0.597], ["Hf", 0.0579, 0.9653, 0.714], ["O", 0.5998, 0.2994, 0.6198], ["Hf", 0.5121, 0.0131, 0.6281], ["Hf", 0.7577, 0.4665, 0.4951], ["O", 0.3128, 0.763, 0.7147], ["O", 0.3263, 0.5508, 0.7705], ["O", 0.5892, 0.3427, 0.892], ["O", 0.2176, 0.5187, 0.9483], ["O", 0.3801, 0.8772, 0.9883], ["O", 0.0613, 0.7683, 0.7127], ["O", 0.1446, 0.2119, 0.6955], ["O", 0.7439, 0.3098, 0.7094], ["Hf", 0.8986, 0.7194, 0.7467], ["O", 0.3677, 0.3986, 0.8474], ["O", 0.027, 0.6923, 0.9599], ["O", 0.6184, 0.1151, 0.4566], ["O", 0.5657, 0.2104, 0.9708], ["O", 0.5896, 0.9221, 0.5817], ["O", 0.0838, 0.9917, 0.6491], ["Hf", 0.6133, 0.8759, 0.903], ["O", 0.8308, 0.1983, 0.9052], ["O", 0.5753, 0.586, 0.5891], ["O", 0.2372, 0.8, 0.7929], ["O", 0.3431, 0.4422, 0.6085], ["O", 0.9332, 0.4907, 0.4809], ["O", 0.4718, 0.9476, 0.49], ["Ga", 0.193, 0.9836, 0.6024], ["Hf", 0.5302, 0.0295, 0.8152], ["Ga", 0.3669, 0.7927, 0.6608], ["O", 0.7296, 0.7305, 0.8965], ["Ga", 0.3619, 0.8545, 0.5198], ["O", 0.6524, 0.8838, 0.8325], ["Hf", 0.6342, 0.7107, 0.7886], ["Ga", 0.4187, 0.3848, 0.9094], ["O", 0.382, 0.3688, 0.9815], ["Hf", 0.642, 0.7522, 0.5597], ["Ga", 0.445, 0.4887, 0.7308]]}, "structure_after_r2scan": {"lattice_angstrom": [[10.88, 0.0, 0.0], [0.0, 10.88, 0.0], [0.0, 0.0, 30.867]], "sites_fractional": [["Si", 0.9802, 0.9776, 0.443], ["Si", 0.2786, 0.2738, 0.4439], ["Si", 0.0131, 0.5234, 0.4364], ["Si", 0.2258, 0.7205, 0.4393], ["Si", 0.5138, 0.0128, 0.4422], ["Si", 0.7191, 0.217, 0.4368], ["Si", 0.4931, 0.47, 0.4382], ["Si", 0.7649, 0.778, 0.4485], ["Si", 0.126, 0.3718, 0.3994], ["Si", 0.3719, 0.1232, 0.399], ["Si", 0.1223, 0.8714, 0.3981], ["Si", 0.3789, 0.6196, 0.3987], ["Si", 0.6216, 0.3624, 0.3916], ["Si", 0.8749, 0.1181, 0.3979], ["Si", 0.6236, 0.872, 0.3996], ["Si", 0.8657, 0.6319, 0.3979], ["Si", 0.9998, 0.2481, 0.3542], ["Si", 0.2472, 0.9984, 0.3539], ["Si", 0.9961, 0.7511, 0.3525], ["Si", 0.2499, 0.4978, 0.3534], ["Si", 0.4926, 0.2416, 0.3505], ["Si", 0.7482, 0.9962, 0.3531], ["Si", 0.4998, 0.7478, 0.354], ["Si", 0.7483, 0.4995, 0.3528], ["Si", 0.125, 0.125, 0.3084], ["Si", 0.375, 0.375, 0.3084], ["Si", 0.125, 0.625, 0.3084], ["Si", 0.375, 0.875, 0.3084], ["Si", 0.625, 0.125, 0.3084], ["Si", 0.875, 0.375, 0.3084], ["Si", 0.625, 0.625, 0.3084], ["Si", 0.875, 0.875, 0.3084], ["Si", 0.0, 0.0, 0.2643], ["Si", 0.25, 0.25, 0.2643], ["Si", 0.0, 0.5, 0.2643], ["Si", 0.25, 0.75, 0.2643], ["Si", 0.5, 0.0, 0.2643], ["Si", 0.75, 0.25, 0.2643], ["Si", 0.5, 0.5, 0.2643], ["Si", 0.75, 0.75, 0.2643], ["Si", 0.125, 0.375, 0.2203], ["Si", 0.375, 0.125, 0.2203], ["Si", 0.125, 0.875, 0.2203], ["Si", 0.375, 0.625, 0.2203], ["Si", 0.625, 0.375, 0.2203], ["Si", 0.875, 0.125, 0.2203], ["Si", 0.625, 0.875, 0.2203], ["Si", 0.875, 0.625, 0.2203], ["Si", 0.0, 0.25, 0.1762], ["Si", 0.25, 0.0, 0.1762], ["Si", 0.0, 0.75, 0.1762], ["Si", 0.25, 0.5, 0.1762], ["Si", 0.5, 0.25, 0.1762], ["Si", 0.75, 0.0, 0.1762], ["Si", 0.5, 0.75, 0.1762], ["Si", 0.75, 0.5, 0.1762], ["Si", 0.125, 0.125, 0.1322], ["Si", 0.375, 0.375, 0.1322], ["Si", 0.125, 0.625, 0.1322], ["Si", 0.375, 0.875, 0.1322], ["Si", 0.625, 0.125, 0.1322], ["Si", 0.875, 0.375, 0.1322], ["Si", 0.625, 0.625, 0.1322], ["Si", 0.875, 0.875, 0.1322], ["Si", 0.0013, 0.0024, 0.0858], ["Si", 0.2457, 0.2517, 0.0882], ["Si", 0.0044, 0.4997, 0.0875], ["Si", 0.251, 0.7484, 0.0857], ["Si", 0.5013, 0.0025, 0.0885], ["Si", 0.7535, 0.245, 0.087], ["Si", 0.4989, 0.5072, 0.0881], ["Si", 0.7482, 0.7487, 0.0886], ["Si", 0.1312, 0.3789, 0.0404], ["Si", 0.3719, 0.1275, 0.0461], ["Si", 0.1277, 0.8771, 0.0414], ["Si", 0.3816, 0.6294, 0.0383], ["Si", 0.629, 0.3816, 0.0481], ["Si", 0.8805, 0.1273, 0.0374], ["Si", 0.6273, 0.8779, 0.0445], ["Si", 0.8768, 0.6259, 0.0455], ["Si", 0.9912, 0.2772, 0.9939], ["Si", 0.277, 0.9843, 0.9995], ["Si", 0.9766, 0.7698, 0.0016], ["Si", 0.2749, 0.4847, 0.9948], ["Si", 0.4808, 0.2784, 0.0086], ["Si", 0.7699, 0.9736, 0.9983], ["Si", 0.4893, 0.7823, 0.9967], ["Si", 0.778, 0.476, 0.0037], ["O", 0.5454, 0.6151, 0.8308], ["Hf", 0.1873, 0.6885, 0.7488], ["O", 0.2735, 0.6717, 0.8602], ["O", 0.9117, 0.1429, 0.8118], ["O", 0.788, 0.5813, 0.7664], ["O", 0.4543, 0.8811, 0.8736], ["O", 0.1619, 0.8359, 0.9014], ["Ga", 0.1359, 0.3743, 0.7344], ["Hf", 0.6647, 0.1958, 0.9208], ["O", 0.2464, 0.2845, 0.7721], ["Hf", 0.706, 0.5309, 0.7077], ["O", 0.5081, 0.8835, 0.7753], ["Hf", 0.6158, 0.9819, 0.7245], ["O", 0.0378, 0.6443, 0.6273], ["Hf", 0.8998, 0.5151, 0.82], ["O", 0.7745, 0.3471, 0.8066], ["Hf", 0.607, 0.397, 0.8243], ["O", 0.3362, 0.2569, 0.9015], ["Ga", 0.4516, 0.3717, 0.6476], ["Ga", 0.338, 0.9342, 0.7588], ["Hf", 0.2813, 0.8628, 0.8565], ["O", 0.6532, 0.097, 0.6723], ["O", 0.1001, 0.389, 0.6228], ["Ga", 0.8729, 0.6561, 0.6336], ["O", 0.7387, 0.8583, 0.7479], ["Hf", 0.9739, 0.2216, 0.8666], ["O", 0.2674, 0.767, 0.4862], ["O", 0.8303, 0.7536, 0.813], ["O", 0.8789, 0.3757, 0.985], ["O", 0.033, 0.6301, 0.7797], ["O", 0.9642, 0.9159, 0.7677], ["O", 0.9845, 0.6363, 0.8704], ["Ga", 0.6816, 0.4679, 0.6008], ["O", 0.7832, 0.5086, 0.6456], ["O", 0.5919, 0.0769, 0.8812], ["O", 0.9832, 0.3763, 0.7589], ["Ga", 0.4203, 0.6188, 0.5916], ["O", 0.775, 0.4521, 0.5546], ["Hf", 0.1331, 0.6574, 0.9103], ["O", 0.8286, 0.6823, 0.6924], ["O", 0.3845, 0.3769, 0.4561], ["O", 0.4457, 0.7563, 0.5553], ["O", 0.7014, 0.0077, 0.9509], ["O", 0.2159, 0.04, 0.7346], ["O", 0.3405, 0.0417, 0.8214], ["O", 0.9066, 0.9405, 0.8658], ["O", 0.2449, 0.9683, 0.5457], ["O", 0.8729, 0.87, 0.9847], ["Hf", 0.8322, 0.9699, 0.8079], ["Hf", 0.3134, 0.2376, 0.8314], ["Ga", 0.8875, 0.7756, 0.871], ["O", 0.5389, 0.5042, 0.6771], ["O", 0.588, 0.5102, 0.4768], ["O", 0.5751, 0.6562, 0.7366], ["Hf", 0.641, 0.5912, 0.9086], ["O", 0.122, 0.6172, 0.4509], ["Ga", 0.2008, 0.1813, 0.9255], ["O", 0.7645, 0.2861, 0.4805], ["O", 0.7449, 0.5227, 0.8578], ["O", 0.3421, 0.9612, 0.6297], ["O", 0.9249, 0.1169, 0.7187], ["O", 0.0011, 0.3891, 0.8498], ["O", 0.1639, 0.5287, 0.7065], ["O", 0.8757, 0.8764, 0.4578], ["O", 0.5592, 0.7621, 0.9492], ["Ga", 0.3782, 0.5776, 0.8293], ["O", 0.6864, 0.0834, 0.7769], ["O", 0.7148, 0.5292, 0.9601], ["Hf", 0.8539, 0.2488, 0.7571], ["O", 0.4489, 0.0736, 0.7369], ["O", 0.529, 0.8941, 0.6724], ["O", 0.5007, 0.2251, 0.8195], ["O", 0.408, 0.1937, 0.6509], ["Ga", 0.7306, 0.2492, 0.6582], ["O", 0.1523, 0.1651, 0.8661], ["Hf", 0.1747, 0.5409, 0.6404], ["O", 0.2329, 0.0453, 0.9545], ["Hf", 0.0472, 0.2211, 0.6325], ["O", 0.5672, 0.43, 0.7641], ["O", 0.7112, 0.7444, 0.4979], ["O", 0.1237, 0.1467, 0.5777], ["Hf", 0.3216, 0.1957, 0.7109], ["O", 0.3666, 0.3749, 0.7044], ["O", 0.0551, 0.2478, 0.9454], ["Ga", 0.1547, 0.101, 0.5185], ["O", 0.8725, 0.2264, 0.6306], ["O", 0.4657, 0.5543, 0.9148], ["O", 0.0323, 0.0375, 0.4873], ["O", 0.3174, 0.6874, 0.6343], ["O", 0.2362, 0.2173, 0.49], ["O", 0.7882, 0.7489, 0.5952], ["Hf", 0.0543, 0.9875, 0.7133], ["O", 0.6085, 0.3224, 0.6224], ["Hf", 0.5197, 0.0354, 0.6287], ["Hf", 0.7613, 0.4591, 0.4941], ["O", 0.3139, 0.8055, 0.7168], ["O", 0.3327, 0.5792, 0.7701], ["O", 0.591, 0.3506, 0.8933], ["O", 0.2217, 0.5286, 0.9476], ["O", 0.3824, 0.8839, 0.9846], ["O", 0.0635, 0.7916, 0.7124], ["O", 0.1447, 0.2458, 0.692], ["O", 0.7498, 0.3353, 0.7101], ["Hf", 0.9054, 0.7402, 0.7478], ["O", 0.3835, 0.4153, 0.8439], ["O", 0.0263, 0.6995, 0.9589], ["O", 0.6185, 0.1163, 0.4539], ["O", 0.5574, 0.2125, 0.9706], ["O", 0.5974, 0.9464, 0.5825], ["O", 0.0905, 0.0205, 0.6489], ["Hf", 0.6189, 0.8932, 0.9045], ["O", 0.8341, 0.216, 0.9055], ["O", 0.5869, 0.6049, 0.5877], ["O", 0.2379, 0.827, 0.7936], ["O", 0.3522, 0.4681, 0.6098], ["O", 0.9349, 0.4878, 0.4792], ["O", 0.4667, 0.9561, 0.4879], ["Ga", 0.1979, 0.0041, 0.6019], ["Hf", 0.5323, 0.0392, 0.8204], ["Ga", 0.3732, 0.8209, 0.6631], ["O", 0.7394, 0.7525, 0.8991], ["Ga", 0.3603, 0.8632, 0.5187], ["O", 0.6648, 0.9006, 0.8356], ["Hf", 0.6392, 0.7332, 0.7903], ["Ga", 0.4254, 0.3958, 0.9113], ["O", 0.3842, 0.3765, 0.9803], ["Hf", 0.647, 0.7757, 0.5587], ["Ga", 0.4521, 0.512, 0.7318]]}, "definitions": "The barrier for holes is the channel's valence edge less the insulator's, and that for electrons is the insulator's conduction edge less the channel's. By our own rule, the glass's valence edge passes over one filled level for every 20 anions, which in oxides usually puts it 0.2 to 0.7 eV under the highest, and with nitrogen can put it further. Its conduction edge passes over up to as many empty levels that are spread over fewer than ten atoms.", "run_times": ["r²SCAN and HSE06 on the channel's crystal in our DFT code (8 atoms): 26 s on 16 vCPUs (Intel Xeon).", "melt, quench and vibrations of the glass with PET-MAD, 6 runs (112 atoms): 1,640 to 2,486 s each on 4 vCPUs (AMD EPYC).", "r²SCAN relaxation of the glass in our DFT code, 6 runs (112 atoms): 163 to 326 s each on 16 vCPUs (AMD EPYC, Intel Xeon).", "levels of the glass in our DFT code, once with HSE06 and twice with dielectric-dependent PBE0, 6 runs (112 atoms): 487 to 642 s each on 16 vCPUs (AMD EPYC).", "melt and quench of the insulator on the channel with PET-MAD, 10 runs (216 atoms): 595 to 1,636 s each on 16 vCPUs (AMD EPYC, Intel Xeon).", "r²SCAN relaxation of the stack in our DFT code, 10 runs (216 atoms): 131 to 555 s each on 16 vCPUs (AMD EPYC, Intel Xeon)."]}